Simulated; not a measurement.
{"formula": "Ca2H3Br", "space_group": "P-3m1", "property": "lattice thermal conductivity", "of": {"temperature_K": 600}, "method": {"name": "the phonons' Boltzmann equation with three-phonon, four-phonon and isotope scattering, and wave-like tunnelling between branches, on forces from r²SCAN", "program": "The DFT code, phono3py 4.13 and FourPhonon 1.3, with our own scripts for the force constants", "known_error": "In our tests near 300 K, some in PBEsol, crystals that were too anharmonic for this method or had imaginary modes came out at 0.3 to 4 times the measured value."}, "notes": ["The crystal is taken as perfectly ordered, and any mixing of its elements on one kind of site, as in a solid solution, would usually lower the conductivity, and greatly if their masses differ widely.", "Wavevectors q are in the reciprocal axes of the conventional cell.", "The remaining notes are on the crystal's structure and ground state.", "The gap in r²SCAN is typically 20 to 30% too narrow, by our tests."], "caution": "Some of these results are doubtful; see the notes after them.", "values": {"conductivity_W_per_m_K": null}, "structure": {"cell": {"a": 3.894, "c": 6.855}, "sites": [["Ca", "2d", "1/3", "2/3", 0.185], ["H", "1a", 0, 0, 0], ["H", "2d", "1/3", "2/3", 0.8512], ["Br", "1b", 0, 0, 0.5]], "relaxed_in": "r²SCAN", "starting_structure": "a calculated one from the Materials Project"}, "ground_state": {"method": "r²SCAN", "program": "dft", "energy_above_hull_meV_per_atom": 14, "magnetic_order": "none"}, "notes_on_the_results": {"notes": ["The conductivity isn't settled, since at 600 K the calculated widths of its phonons are on average 18.4% of their frequencies, counting none as over 100%, and we trust this perturbation theory only up to 8%. Without four-phonon scattering, whose calculated rates are unsure once they are so high, the mean width would be 8.0%. The fitted force constants give no imaginary phonon.", "The solution itself came to 1.28 W/(m K), as a mean over directions. That and the figures below may be far off, and count as no values. In our tests, crystals that were too anharmonic mostly came out at 0.4 to 0.9 times their measured conductivities, but CuI at 4 times. The force constants were fitted to the forces in 124 randomly displaced supercells, with Born charges found by perturbation theory with r²SCAN.", "By direction, the solution came to 1.41 W/(m K) in the plane of a and b, and 1.01 along c.", "The heat capacity is 2.33 MJ/(m³ K). In displacements as large as classical thermal motion's, the cubic forces are 25% of the harmonic ones. The strongest bonds set that figure, which says little of a loosely held atom. Over all the modes, most of which carry little heat, the phonons' widths are on average 18.4% of their frequencies, and would be 8.0% without four-phonon scattering. Four-phonon collisions make 28% of the scattering of those that carry the heat.", "Half of the heat is carried by phonons below 78 cm⁻¹, and nine tenths below 576, in a spectrum that reaches 1146 and whose widest gap runs from 265 to 473. Half is carried by free paths of over 2.7 nm, in modes that hold 2.6% of the heat capacity. Half is carried by phonons that are faster than 2.8 km/s, and half by those that live longer than 1.2 ps. These medians follow whichever modes still carry the heat, so more scattering can raise them.", "By frequency, in steps of 100 cm⁻¹ from zero, the shares of the heat are 65, 19, 4, 0, 0, 3, 3, 1 and 1%, with 4% above 900. By branch, counted from the lowest at each wavevector, the first 6 carry 16, 24, 24, 4, 5 and 2%, and the other 12 together 24%.", "These are the 8 modes with the largest shares of the heat on this mesh of 2,025 wavevectors, each with its number of equivalent wavevectors, its frequency, speed and lifetime, and their joint share: branch 3 at q = (1/15, 0, 0), ×6, 35 cm⁻¹, 5.1 km/s, 3.6 ps, 3.2%; branch 3 at q = (0, 0, 1/9), ×2, 29 cm⁻¹, 5.3 km/s, 9.0 ps, 2.5%; branch 3 at q = (0, 1/15, 1/9), ×6, 41 cm⁻¹, 4.6 km/s, 3.5 ps, 2.1%; branch 2 at q = (1/15, 0, 1/9), ×6, 28 cm⁻¹, 3.3 km/s, 6.7 ps, 2.1%; branch 2 at q = (1/15, 0, 0), ×6, 20 cm⁻¹, 3.2 km/s, 5.8 ps, 2.0%; branch 2 at q = (0, 1/15, 1/9), ×6, 30 cm⁻¹, 3.4 km/s, 4.5 ps, 1.4%; branch 3 at q = (1/15, 0, 1/9), ×6, 46 cm⁻¹, 5.0 km/s, 2.0 ps, 1.4%; branch 3 at q = (1/15, 1/15, 1/9), ×12, 62 cm⁻¹, 4.1 km/s, 1.6 ps, 1.2%. The modes nearest Γ also stand for the longer waves that the mesh misses, so their shares, and those of the lowest frequencies, depend on the mesh. The four-phonon rates are sampled at random, so the lifetime and share of a mode that is scattered mostly that way can be far off.", "It would be 36% higher without four-phonon scattering, the same with one isotope of each element, and the same by relaxation times, which treat every collision as resisting the flow. Tunnelling between modes gives 40% of it, or 0.52 W/(m K), which is left out of the shares of the heat above. Our own correction for the longest sound waves, which phono3py's mesh samples poorly, gives 5% of the conductivity. In grains of 100 nm, whose walls scatter every phonon, it is 1.23 W/(m K), or 96% as much. That includes 0.52 W/(m K) of tunnelling, which was calculated again with the walls' scattering added to the modes' widths. Of the heat in those grains, tunnelling aside, half is carried below 81 cm⁻¹ and nine tenths below 589, and the lowest three branches carry 63%. With tunnelling, the conductivity within such a grain is 1.38 W/(m K) along a, 1.38 along b and 0.94 along c. Tunnelling isn't calculated again for the mean values without four-phonon scattering and with one isotope of each element, but is held at 0.52 W/(m K).", "By the fitted force constants, the lowest optical mode at Γ is 102 cm⁻¹, moving the atoms mostly perpendicular to c, with 51% of its kinetic energy on Br and 48% on Ca; and the lowest mode of the waves that double the cell, at A, is 64 cm⁻¹, moving the atoms mostly perpendicular to c, with 94% of its kinetic energy on Br. A mode can be low because its atoms are heavy, so these shares needn't show which atom is held most loosely.", "At 600 K its phonons are strongly damped. Heat then also shifts their frequencies, which is left out, and can change the value by a third or more. The widths and the four-phonon share may be too high, and the conductivity too low, since the crystal has stiff bonds, with phonons up to 1146 cm⁻¹, and where such bonds swing, as in a molecular ion, this method can overstate four-phonon scattering. Hydrogen's zero-point motion is large, and its effect on the force constants is left out. In our test, r²SCAN gave LiH 1.5 times its measured conductivity, and NaH 3 times a pressed pellet's.", "A separate calculation of its harmonic spectrum, by frozen waves, found no imaginary mode at its own wavevectors."]}, "run_times": {"this_property": ["Drawing of randomly displaced supercells: 1 s on 4 vCPUs (AMD EPYC).", "r²SCAN single point, 128 runs: from 4 s (18 atoms, 2×2×2 k-mesh) to 12 s (30 atoms, 15 k-points) on 4 vCPUs (AMD EPYC), summing to 15 min.", "r²SCAN DFPT permittivity and Born charges with their ground state (6 atoms, 196 k-points, further k-points of its own for the field's response): 20 s on 4 vCPUs (AMD EPYC).", "phono3py and FourPhonon, phonon Boltzmann transport with three-phonon scattering and randomly sampled four-phonon processes, after a fit of force constants to given forces (6 atoms, 2,025 three-phonon q-points): 88 s on 16 vCPUs (Intel Xeon).", "Together these used 85 vCPU-minutes."]}}